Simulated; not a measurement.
{"formula": "Be4MnSe5", "space_group": "I-4", "property": "magnetic ground state among collinear orders", "method": {"name": "r²SCAN", "program": "dft", "known_error": "On insulators without a U in our tests, it told rightly whether a magnet has a net moment or is an antiferromagnet in 124 of 135, missed measured ordered moments by 0.4 μB on average, and gave an order to 9 of 22 that really have none. Its competing phases and elements may have used any of our builds. Put on one zero, their energies agreed within 0.13 meV per atom in nine of ten, but about one magnetic run in fifty ended in another state."}, "notes": ["The moments are spins alone, and a site's is that within a sphere whose radius is about 0.4 of its atom's shortest bond."], "caution": "Some of these results are doubtful; see the notes after them.", "values": {"magnetic_order": "antiferromagnetic", "kind_of_order_is_decided_in_this_method": true, "net_moment_μB_per_formula_unit": 0.0, "site_moments_μB": {"Mn": [4.26, -4.26]}, "list_of_orders": [{"order": "the ground state's order (spins opposed in all of the Mn–Mn pairs at 5.33 Å and half at 6.49 Å)", "energy_meV_per_magnetic_atom": -2.6}, {"order": "spins opposed in none of the Mn–Mn pairs at 5.33 Å and all at 6.49 Å", "energy_meV_per_magnetic_atom": -1.9}, {"order": "spins opposed in none of the Mn–Mn pairs at 5.33 Å and half at 6.49 Å", "energy_meV_per_magnetic_atom": -1.3}, {"order": "parallel spins", "energy_meV_per_magnetic_atom": 0}]}, "structure": {"cell": {"a": 8.366, "c": 5.327}, "sites": [["Be", "8g", 0.0993, 0.3055, 0.502], ["Mn", "2a", 0, 0, 0], ["Se", "2c", 0, 0.5, 0.25], ["Se", "8g", 0.1095, 0.7848, 0.7233]], "relaxed_in": "r²SCAN", "starting_structure": "a calculated one, made by putting other elements into a structure from the Materials Project or the Crystallography Open Database and relaxing it with the learned potential PET-OMat"}, "ground_state": {"method": "r²SCAN", "program": "dft", "energy_above_hull_meV_per_atom": 36}, "notes_on_the_results": {"notes": ["By their coarse meshes of k-points, the list's energies can be several meV off.", "Spins are opposed in all of the Mn–Mn pairs at 5.33 Å and in half at 6.49 Å. The spins form alternating (101) layers, 4.5 Å apart.", "This is the lowest state found from four collinear starts. The list's distances and energies, per Mn, are from rougher runs with fewer k-points, on the structure relaxed from parallel spins. With the full k-points, and relaxed only where that promised a gain, this state lies 2.5 meV per Mn below parallel spins. Relaxing this order promised next to no gain, so its structure is the one to which the parallel start relaxed.", "Without a U, the gap in r²SCAN of a compound with moments on an open d shell can be several times too narrow."]}}